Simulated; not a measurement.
{"formula": "Li2B6O9F2", "space_group": "Cc", "property": "Seebeck coefficient against doping and temperature", "of": {"carriers": "holes"}, "method": {"name": "Boltzmann equation at a constant relaxation time, on r²SCAN's bands with spin–orbit coupling", "program": "The DFT code and BoltzTraP2 26.3.1", "known_error": "In our only tests with gaps over 1 eV in r²SCAN, on three oxides and TiCoSb, whose gaps reach 2.2 eV, it fell short of all 14 measured coefficients, typically by a third. Our checks add no k-points between the lines that a note describes, so a value can occasionally be off by several times what they show, above all where many bands cross near an edge, as in a supercell."}, "notes": ["Each mass is that of one parabolic band with as many holes and the same conductivity or Seebeck coefficient.", "While one sign of carrier conducts, the coefficient depends on how the relaxation time changes with energy, and not on its length. The second set of values has scattering in proportion to the density of states, which in doped crystals missed measurements by more, nearly always falling short, and sometimes had the wrong sign.", "Doping only moves the Fermi level in the static crystal's bands, which is crude at 10²¹ per cm³. Phonon drag and polarons are left out, and whether the crystal can be so doped or so heated isn't calculated.", "The remaining notes are on the crystal's structure and ground state.", "The gap in r²SCAN is typically 20 to 30% too narrow, by our tests."], "caution": "Some of these results are doubtful; see the notes after them.", "values": {"net_doping_per_cm3": [1e+18, 1e+19, 1e+20, 1e+21], "seebeck_coefficient_microvolt_per_K": {"300 K": [739, 540, 342, 142], "600 K": [777, 579, 380, 178], "900 K": [797, 599, 400, 198]}, "seebeck_coefficient_with_scattering_by_density_of_states_microvolt_per_K": {"300 K": [723, 524, 326, 133], "600 K": [779, 581, 382, 184], "900 K": [805, 607, 408, 209]}, "seebeck_coefficient_by_axis_microvolt_per_K": {"best conducting": {"300 K": [741, 542, 344, 142], "600 K": [773, 575, 376, 172], "900 K": [789, 591, 392, 188]}, "second": {"300 K": [722, 524, 326, 132], "600 K": [788, 590, 392, 196], "900 K": [823, 625, 426, 229]}, "third": {"300 K": [752, 554, 356, 167], "600 K": [819, 620, 422, 225], "900 K": [851, 652, 454, 256]}}, "conductivity_over_relaxation_time_1e18_per_ohm_m_s": {"300 K": [0.0035, 0.035, 0.34, 3.1], "600 K": [0.0024, 0.024, 0.23, 2.1], "900 K": [0.0018, 0.018, 0.17, 1.6]}, "conductivity_over_relaxation_time_by_axis_1e18_per_ohm_m_s": {"best conducting": {"300 K": [0.0088, 0.088, 0.87, 7.9], "600 K": [0.006, 0.059, 0.59, 5.3], "900 K": [0.0043, 0.043, 0.42, 3.8]}, "second": {"300 K": [0.0013, 0.012, 0.12, 0.99], "600 K": [0.00083, 0.0082, 0.082, 0.74], "900 K": [0.00067, 0.0067, 0.066, 0.62]}, "third": {"300 K": [0.00038, 0.0038, 0.038, 0.34], "600 K": [0.00033, 0.0033, 0.033, 0.32], "900 K": [0.0003, 0.003, 0.03, 0.29]}}, "fermi_level_below_the_valence_band_top_eV": {"300 K": [-0.17, -0.11, -0.05, 0.02], "600 K": [-0.39, -0.27, -0.15, -0.02], "900 K": [-0.62, -0.44, -0.26, -0.07]}, "conductivity_mass_in_electron_masses": {"300 K": [8.1, 8.1, 8.2, 9.2], "600 K": [12, 12, 12, 13], "900 K": [16, 16, 16, 18]}, "seebeck_mass_in_electron_masses": {"300 K": [6.7, 6.7, 6.6, 5.7], "600 K": [4.5, 4.5, 4.4, 3.9], "900 K": [3.5, 3.5, 3.5, 3.1]}, "highest_power_factor_over_relaxation_time_1e10_W_per_m_K2_s": {"300 K": 6.8, "600 K": 6.8, "900 K": 6.2}, "doping_at_that_power_factor_per_cm3": {"300 K": 6e+20, "600 K": 8e+20, "900 K": 1e+21}, "seebeck_coefficient_at_that_power_factor_microvolt_per_K": {"300 K": 186, "600 K": 198, "900 K": 198}, "gap_of_these_bands_eV": 6.93}, "structure": {"cell": {"a": 4.817, "b": 16.19, "c": 10.027, "beta": 91.91}, "sites": [["Li", "4a", 0, 0.036, 0], ["Li", "4a", 0.0807, 0.2545, 0.17], ["B", "4a", -0.007, 0.0951, 0.707], ["B", "4a", 0.039, 0.3683, 0.6027], ["B", "4a", 0.2295, 0.2573, 0.4608], ["B", "4a", 0.245, 0.4663, 0.765], ["B", "4a", 0.3429, 0.1634, 0.8754], ["B", "4a", 0.4835, 0.148, 0.3419], ["O", "4a", 0.0235, 0.269, 0.3651], ["O", "4a", 0.1549, 0.4178, 0.868], ["O", "4a", 0.1813, 0.153, 0.7664], ["O", "4a", 0.192, 0.4442, 0.6355], ["O", "4a", 0.2514, 0.3057, 0.5701], ["O", "4a", 0.342, 0.1174, 0.9892], ["O", "4a", 0.3822, 0.1636, 0.2157], ["O", "4a", 0.3951, 0.4656, 0.3027], ["O", "4a", 0.4248, 0.1974, 0.4483], ["F", "4a", 0.1241, 0.054, 0.6004], ["F", "4a", 0.2654, 0.3597, 0.1516]], "relaxed_in": "r²SCAN", "starting_structure": "a calculated one from the Materials Project"}, "ground_state": {"method": "r²SCAN", "program": "dft", "energy_above_hull_meV_per_atom": 0, "magnetic_order": "none"}, "notes_on_the_results": {"notes": ["The holes are so heavy that they may hop rather than move in bands, which the calculation assumes.", "The bands have a gap of 6.93 eV, against a gap of 6.93 eV without spin–orbit coupling.", "Within 0.3 eV of their top, the valence bands have maxima at the zone-boundary point k = (0.5, 0.5, −0.5) (one valley) and at the zone-boundary point k = (0.5, 0.5, 0) (one valley, 0.12 eV lower). Here k is in the reciprocal axes of the conventional cell. Valleys with a barrier of under 15 meV between them count as one. Where two bands cross, the interpolation can make the crossing look like a valley.", "The sums count the calculated bands' states within 1.2 eV of the band edges, with BoltzTraP2's limit on the Fermi function's argument (fd._FD_XMAX) set to 60. For the second set, our script finds the mean squared velocity at each energy in bins of 0.005 meV, on up to eight randomly shifted k-meshes.", "BoltzTraP2 interpolated the bands from 817 k-points that symmetry leaves distinct, and misses further points near the edges by about 1 meV. The crystal's lattice planes lie up to 10.0 Å apart, so each k-point near a band edge was put on a line of 16 across the zone, at right angles to those planes. As a check, the sums were repeated with lines of half as many, and with a Fourier series that is smoother from one line to the next, each time with other random shifts. That changes the given tables of Seebeck coefficients and conductivities by 4% or less, with a coefficient's size taken as at least 86 μV/K and at most 500.", "The values without an axis are for grains of all orientations side by side. In so low a symmetry the axes are the conductivity's principal ones, which are found anew at each doping and temperature. It can conduct under 5% as well along the third as it does at best, so the coefficient there is of little use.", "The highest power factor is sought among the dopings of 10¹⁷ to 10²¹ per cm³ that give the coefficient the carriers' own sign, and leave the Fermi level within 0.5 eV of the gap. At 900 K it is still rising at one of those limits."]}, "run_times": {"this_property": ["r²SCAN+SOC single point with band energies, 3 runs (38 atoms, 30 k-points): from 37 s (bands at 29 k-points) to 3.6 min (bands at 104 k-points) on 16 vCPUs (Intel Xeon), summing to 5.3 min.", "r²SCAN+SOC single point with band energies, 4 runs (38 atoms, 30 k-points, bands at 173 k-points): 3.6 to 4.2 min each on 16 vCPUs (Intel Xeon), summing to 16 min.", "BoltzTraP2, band interpolation and Boltzmann transport, 3 runs (38 atoms, 40 bands): from 58 s (411 irreducible k-points) to 72 s (817 irreducible k-points) on 4 vCPUs (AMD EPYC), summing to 3.2 min.", "BoltzTraP2, band interpolation and search for valleys (38 atoms, 40 bands, 131 irreducible k-points): 3 s on 4 vCPUs (AMD EPYC).", "Together these used 5.9 vCPU-hours."]}}